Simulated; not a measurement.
{"formula": "Y2CoNi2", "space_group": "Immm", "property": "Bader charges", "method": {"name": "r²SCAN, with Bader's analysis of the density", "program": "our DFT code", "known_error": "In our tests on over 100 crystals, our DFT code's and VASP's mean charges of an element differed by 0.01 e in the median, and by about 0.3 e at most, in perchlorates, where our DFT code's match a calculation with all the electrons."}, "notes": ["A Bader charge is not an oxidation state: in a salt it's usually smaller, and in an alloy it also counts how the atoms share the space.", "Our own script averages the atoms' charges, and gives any maximum of the density on a bond between two like atoms of a non-metal or metalloid to those atoms.", "Electrons between the atoms, as in an electride, count as an atom's unless the density has a maximum there.", "The remaining notes are on the crystal's structure and ground state.", "r²SCAN puts the magnetic metals Cr, Fe and Co too low in energy beside many of their compounds, so one that has been made can seem unstable, most of all where that element is among its competing phases.", "r²SCAN can give a metal moments that are too large, or that the real one lacks, and can choose the wrong order."], "values": {"mean_charges_e": {"Y": 1.5, "Co": -0.7, "Ni": -1.15}, "mean_basin_volumes_Å3": {"Y": 16.2, "Co": 18.8, "Ni": 19.0}}, "structure": {"cell": {"a": 4.103, "b": 5.092, "c": 8.523}, "sites": [["Y", "4i", 0, 0, 0.3072], ["Co", "2b", 0, 0.5, 0.5], ["Ni", "4g", 0, 0.2465, 0]], "relaxed_in": "r²SCAN", "starting_structure": "a calculated one from the Alexandria database"}, "ground_state": {"method": "r²SCAN", "program": "our DFT code", "energy_above_hull_meV_per_atom": 46, "magnetic_order": "antiferromagnetic"}, "run_times": {"this_property": ["Our DFT code, r²SCAN single point with Bader charges (10 atoms, 480 k-points, spin-polarised): 34 s on 16 vCPUs (AMD EPYC)."]}}